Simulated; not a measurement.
{"formula": "Sn5TeSe5", "space_group": "C2/m", "property": "Bader charges", "method": {"name": "r²SCAN+rVV10, with Bader's analysis of the density", "program": "our DFT code", "known_error": "In our tests on over 100 crystals, our DFT code's and VASP's mean charges of an element differed by 0.01 e in the median, and by about 0.3 e at most, in perchlorates, where our DFT code's match a calculation with all the electrons."}, "notes": ["Sites are numbered by element in the order of the structure's list, and are given only where an element's atoms differ by 0.05 e or more.", "A Bader charge is not an oxidation state: in a salt it's usually smaller, and in an alloy it also counts how the atoms share the space.", "Our own script averages the atoms' charges, and gives any maximum of the density on a bond between two like atoms of a non-metal or metalloid to those atoms.", "Electrons between the atoms, as in an electride, count as an atom's unless the density has a maximum there.", "The values leave out spin–orbit coupling."], "structure": {"cell": {"a": 13.001, "b": 5.921, "c": 8.464, "beta": 108.31}, "sites": [["Sn", "2a", 0, 0, 0], ["Sn", "4i", 0.3269, 0, 0.1787], ["Sn", "4i", 0.334, 0, 0.6486], ["Te", "2b", 0, 0.5, 0], ["Se", "2d", 0, 0.5, 0.5], ["Se", "4i", 0.1635, 0, 0.327], ["Se", "4i", 0.1727, 0, 0.8483]], "relaxed_in": "r²SCAN+rVV10", "starting_structure": "a calculated one from the Alexandria database"}, "values": {"mean_charges_e": {"Sn": 0.94, "Te": -0.57, "Se": -0.83}, "charges_of_unlike_sites_e": {"Sn1": 0.89, "Sn2": 0.98, "Sn3": 0.92}, "mean_basin_volumes_Å3": {"Sn": 22.4, "Te": 32.8, "Se": 32.8}}, "ground_state": {"method": "r²SCAN+rVV10", "program": "our DFT code", "energy_above_hull_meV_per_atom": 82, "magnetic_order": "none"}, "run_times": {"this_property": ["Our DFT code, r²SCAN+rVV10 single point with Bader charges (11 atoms, 288 k-points): 23 s on 16 vCPUs (AMD EPYC)."]}}